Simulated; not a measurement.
{"formula": "Mg2SnCl6", "space_group": "P-31m", "property": "band gap", "method": {"name": "HSE06, without phonons or spin–orbit coupling, but for the values that name the coupling", "program": "dft"}, "notes": ["HSE06's band edges were sought on its k-mesh, at points where the ground state's bands lie at or near their edges, and where its own levels pointed to a narrower gap. So a place that symmetry doesn't fix is usually taken from those bands, and is only rough.", "The change that spin–orbit coupling makes to the gap is from HSE06 made self-consistent with it.", "Coordinates of k are in the reciprocal axes of the conventional cell."], "structure": {"cell": {"a": 6.443, "c": 6.072}, "sites": [["Mg", "2c", "1/3", "2/3", 0], ["Sn", "1b", 0, 0, 0.5], ["Cl", "6k", 0.3625, 0, 0.2319]], "relaxed_in": "r²SCAN+rVV10", "starting_structure": "a calculated one from the Alexandria database"}, "values": {"band_gap_eV": 4.43, "gap_type": "indirect", "valence_top_at": "A", "conduction_bottom_at": "near k = (0.52, −0.24, 0.29)", "least_direct_gap_eV": 4.47, "least_direct_gap_at": "near k = (0.64, −0.32, 0.19)", "band_gap_with_spin_orbit_eV": 4.22, "gap_type_with_spin_orbit": "indirect, but nearly direct", "least_direct_gap_with_spin_orbit_eV": 4.24}, "ground_state": {"method": "r²SCAN+rVV10", "program": "dft", "energy_above_hull_meV_per_atom": 28, "band_gap_eV": 3.86, "band_gap_with_spin_orbit_eV": 3.65, "magnetic_order": "none"}, "notes_on_the_results": {"on_the_method": {"known_error": "In our tests on ten ionic halides to which it gave 4 to 6 eV, HSE06 was 1.1 to 2.6 eV narrower than the measured band gap."}}, "run_times": {"this_property": ["HSE06 single point with band energies, 2 runs (9 atoms, 3×3×3 k-mesh): 12 s (bands at 6 k-points) and 21 s (bands at 4 k-points) on 16 vCPUs (Intel Xeon).", "HSE06+SOC single point with band energies (9 atoms, 3×3×3 k-mesh, bands at 4 k-points): 2.2 min on 16 vCPUs (Intel Xeon).", "Together these used 44 vCPU-minutes."]}}